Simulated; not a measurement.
{"kind": "the pinning of a ferroelectric domain wall by a point defect", "material": "PbTiO₃", "phase": "the tetragonal perovskite (P4mm), whose non-polar parent is cubic", "condition": "a bulk crystal with a and b held at SrTiO₃'s measured lattice constant (doi:10.1007/s002690000103) and c relaxed, as in an epitaxial film", "wall": "180° wall on (100)", "defect": "Sr in place of Pb, neutral", "site": "at (0, 0, 0) of the non-polar parent's cell", "method": "Plane-wave PAW DFT at 0 K, with no applied field and no zero-point energy, in our DFT code, whose builds are named with the runs below. The main method is r²SCAN+rVV10, on whose forces the structures were relaxed. The periodic cell has 180 sites and two walls, and is 35 Å long. Its vectors are held at the clean cell's, midway through a step. The defect repeats every 7.8 Å along the wall, one to 65 Å², and every energy is for that area. One wall was put at 4 places, 3.9 Å apart. At each, the defect began on its own site, wherever the switching had carried that, and its diffusion wasn't searched. Deep in a domain the defect lies 11.7 Å or more from either wall. Each time DFT relaxed it, the learned potential PET-MAD then relaxed 11 shaken copies, and DFT tried the lowest other forms that it found, and those from the wall's other places, if any. A wall's stated distance leaves out any slide or lean of under a fifth of a step. At its lowest place, the host's moves and any empty site count from a clean cell whose wall lies only about there, which can shift them by 0.1 Å or more. A climbing elastic band joins each place to the next. It began on the clean wall's path, and on another too where PET-MAD found a lower one from other orders of the moving rows. The wall was held flat, so that all the rows of atoms in one plane reverse together, and PET-MAD proposed the band's steps. A wall that moves row by row meets lower barriers. The values in r²SCAN, PBEsol, LDA and HSE06 are single points on the main method's structures, which tend to agree better than separate relaxations would. In one test such points' barriers in the LDA and HSE06 changed by 15 mJ/m² with the cell's length, or about a fifth of a typical 180° wall's. Our DFT code's energies are on a shifted 3×3×1 k-mesh, where the relaxations and the images of the bands had 2×2×1, at a cutoff of 540 eV (510 in HSE06). Its search for lower electronic states was on for each of those points, which were closed shells, without spin.", "numerical_checks": "For 55 cases in AlN, GaN and ZnO, a cell of 1.5 or 2 times the area, with longer columns, changed 54 bindings by 0.012 eV on average (7% of their mean size, and 0.15 eV at most, though some under 0.04 eV rose by half or more), and one by 0.22 eV, or 46% (GaN's N vacancy with a charge of +3, which took another form in the wider cell). But the barrier through the defect, less the clean wall's, fell in 46 of the 47 that have one, on average by about 100% of its mean size, and in nine enough to change its sign. For three defects in PbTiO₃, at 2.25 times the area, those two changes were 27% and 87%. For six at HfO₂'s Pbca wall, at twice the area, they were 7% and 104%, and for a charged vacancy the second changed sign. At another of HfO₂'s (010) walls three bindings fell by 8 to 38%, most for a charged vacancy that had held the wall partway through a step. So barriers, and such bindings, hold only for the cell that is named. Other walls of fluorites, and the niobates, hadn't been compared so. In 16 cases VASP's bindings on the same structures differed by 4% on average. Three times as many shaken copies changed none of 15 defects in AlN, HfO₂ and PbTiO₃ by over 1 meV, but shakes can miss a lower form altogether. Only fluorites can have had such starts, and the method says if they did. ", "series": ["The 180° wall on (100), in PbTiO₃, a bulk crystal with a and b held at SrTiO₃'s measured lattice constant (doi:10.1007/s002690000103) and c relaxed, as in an epitaxial film, with a defect at (0, 0, 0) of the non-polar parent's cell, in a supercell of 180 sites, changing the defect"], "lab_check": "No measured barrier or binding energy was found, nor any directly measured wall energy, so those are unchecked. The check on walls' widths was missed. In the main method PbTiO₃'s 90° wall has a width 2ξ of 3.5 Å, against 10 to 15 Å imaged at room temperature (65 to 77% less), and its energy of 70 mJ/m² is 40% above an estimate from those images (both as quoted in arXiv:cond-mat/0109257). Its 180° wall on SrTiO₃'s lattice goes from −90% to +90% in 1.4 cells, against 2 to 3 (arXiv:2209.01912). BaTiO₃'s 90° wall couldn't be compared, since its unstrained tetragonal phase is unstable at 0 K. PbTiO₃'s c/a is 1.086 in the main method and 1.167 in plain r²SCAN, against 1.064 at room temperature (2 and 10% more; doi:10.1107/S2052520616005114). Fe paired with an oxygen vacancy pins walls more than Nb does, as the hardening of PZT suggests (PMC5458888).", "frame": "The wall lies in the xy plane, with the domain A above it and B below, and a step moves it upwards, so that B grows. From the non-polar parent, A's cations are shifted against its anions towards +x, and B's towards −x, and at a 90° wall both towards +z as well. A row is a line of atoms along x.", "meanings": "The binding energy is how far the lowest of the wall's places lies below the defect deep in the domain that it prefers. It's about zero or negative for a defect that repels the wall. The highest climb is the largest rise from any place to a later one as the wall passes, where steps beyond those calculated are taken to have the clean barrier.", "binding_energy_eV": {"r²SCAN+rVV10": 0.124, "r²SCAN": 0.125, "PBEsol": 0.1, "LDA": 0.104, "HSE06": 0.133}, "energy_deep_in_B_less_that_deep_in_A_eV": {"r²SCAN+rVV10": 0.001, "r²SCAN": 0.001, "PBEsol": 0.001, "LDA": 0.0, "HSE06": 0.001}, "clean_wall's_barrier_eV": {"r²SCAN+rVV10": 0.335, "r²SCAN": 0.349, "PBEsol": 0.336, "LDA": 0.379, "HSE06": 0.417}, "barrier_of_the_step_through_the_defect_upwards_and_downwards_eV": {"r²SCAN+rVV10": [0.385, 0.268], "r²SCAN": [0.399, 0.281], "PBEsol": [0.376, 0.279], "LDA": [0.416, 0.315], "HSE06": [0.472, 0.346]}, "highest_climb_to_pass_the_defect_upwards_and_downwards_eV": {"r²SCAN+rVV10": [0.464, 0.459], "r²SCAN": [0.478, 0.473], "PBEsol": [0.442, 0.436], "LDA": [0.489, 0.482], "HSE06": [0.555, 0.551]}, "agreement": "The methods agree on the sign of the defect's binding energy to the wall, and span 25% of the largest value. Every method puts the barrier of the step through the defect, as the mean of its two directions, less the clean wall's within 0.02 of zero. The methods agree on the sign of the highest climb to pass the defect, in the harder direction, less the clean wall's barrier, and span 23% of the largest value.", "as_the_wall_passes": {"states": ["defect deep in A", "wall 3.9 Å below the defect", "top of band 1", "wall 0.0 Å below the defect", "top of band 2", "wall 3.9 Å above the defect", "top of band 3", "wall 7.8 Å above the defect", "defect deep in B"], "energies_eV": {"r²SCAN+rVV10": [0.0, -0.006, 0.26, -0.124, 0.261, -0.007, 0.34, 0.002, 0.001], "r²SCAN": [0.0, -0.006, 0.273, -0.125, 0.274, -0.007, 0.354, 0.002, 0.001], "PBEsol": [0.0, -0.003, 0.275, -0.1, 0.276, -0.003, 0.342, 0.002, 0.001], "LDA": [0.0, -0.001, 0.311, -0.104, 0.312, -0.003, 0.386, 0.003, 0.0], "HSE06": [0.0, -0.005, 0.338, -0.133, 0.339, -0.008, 0.422, 0.003, 0.001]}}, "in_r²SCAN+rVV10": {"clean_wall_energy_mJ_per_m2": 177, "single_domain": {"lattice_Å": {"a": 3.905, "c": 4.133}, "tensile_stress_GPa": {"a": 1.4, "c": 0.0}, "change_of_polarisation_as_the_wall_passes_by_Berry_phases_µC_per_cm2": 180.6}, "deep_in_A": {"Sr in place of Pb": {"distances_to_the_nearest_counter_ions_Å": [2.63, 2.64, 2.64, 2.64, 2.7, 2.7], "Bader_charge": 1.64}, "furthest_move_of_a_host_atom": "O, by 0.08 Å"}, "deep_in_B": {"Sr in place of Pb": {"distances_to_the_nearest_counter_ions_Å": [2.63, 2.64, 2.64, 2.64, 2.7, 2.7], "Bader_charge": 1.64}, "furthest_move_of_a_host_atom": "O, by 0.08 Å"}, "at_the_lowest_of_the_wall's_places": {"Sr in place of Pb": {"distances_to_the_nearest_counter_ions_Å": [2.68, 2.68, 2.74, 2.74, 2.75, 2.75], "Bader_charge": 1.64}, "furthest_move_of_a_host_atom": "Pb, by 0.08 Å"}}, "from_the_last_filled_level_to_the_first_empty_one_on_the_k-mesh_deep_in_A_deep_in_B_and_at_the_lowest_place_eV": {"r²SCAN+rVV10": [2.44, 2.44, 2.44], "HSE06": [3.33, 3.33, 3.33], "with_the_walls_and_no_defect": {"r²SCAN+rVV10": 2.45, "HSE06": 3.34}}, "structure_in_r²SCAN+rVV10": {"about": "The atoms within 3.9 Å of the defect at the lowest of the wall's places, in Å from it.", "atoms": ["Sr 0.000 0.000 0.000", "O -0.103 1.879 1.908", "O 0.100 1.876 -1.913", "O -0.107 -1.987 1.887", "O 0.105 -1.986 -1.892", "O 1.932 -0.061 1.950", "O -1.934 -0.063 -1.953", "O 2.054 1.832 -0.001", "O -2.062 1.829 0.000", "O 2.034 -2.029 0.005", "O -2.044 -2.027 -0.005", "O -2.160 -0.061 1.947", "O 2.159 -0.061 -1.949", "Ti 1.898 1.943 -1.929", "Ti -1.899 1.943 1.930", "Ti 1.915 -1.958 -1.941", "Ti -1.916 -1.958 1.942", "Ti 2.205 1.945 1.930", "Ti -2.205 1.948 -1.929", "Ti -2.216 -1.951 -1.936", "Ti 2.216 -1.949 1.938", "Pb 0.016 -3.829 0.011"]}, "run_times": ["r²SCAN+rVV10 relaxation of the unit cell in our DFT code, with starts or steps proposed by the learned potential PET-MAD, and its Berry phases, 2 runs (5 atoms): 31 to 37 s each on 8 vCPUs (AMD EPYC).", "r²SCAN+rVV10 relaxations and elastic bands of a clean wall in our DFT code, with starts or steps proposed by the learned potential PET-MAD (45 atoms): 1,074 s on 8 vCPUs (AMD EPYC).", "r²SCAN+rVV10 single points in our DFT code, with a search for lower electronic states (45 atoms): 263 s on 8 vCPUs (AMD EPYC).", "r²SCAN+rVV10 relaxations and elastic bands of the clean wall in the defect's cell, in our DFT code, with starts or steps proposed by the learned potential PET-MAD (180 atoms): 1,959 s on 16 vCPUs (AMD EPYC).", "r²SCAN+rVV10 relaxations of the defect with the wall at one place, in our DFT code, with starts or steps proposed by the learned potential PET-MAD, 6 runs (180 atoms): 277 to 355 s each on 8 vCPUs (AMD EPYC).", "r²SCAN+rVV10 relaxations in our DFT code, where the defect's forms at the wall's places differed, from each other's: 5 s on 8 vCPUs (AMD EPYC).", "r²SCAN+rVV10 elastic bands of one step of the wall, in our DFT code, with starts or steps proposed by the learned potential PET-MAD, 3 runs (180 atoms): 1,287 to 1,614 s each on 8 vCPUs (AMD EPYC).", "r²SCAN+rVV10 single points in our DFT code, with a search for lower electronic states, 2 runs (180 atoms): 2,057 to 3,244 s each on 16 vCPUs (AMD EPYC, Intel Xeon 6975P-C).", "r²SCAN single points in our DFT code, with a search for lower electronic states, 2 runs (180 atoms): 1,977 to 3,814 s each on 16 vCPUs (AMD EPYC, AMD EPYC 9755).", "PBEsol single points in our DFT code, with a search for lower electronic states, 2 runs (180 atoms): 1,086 to 1,201 s each on 16 vCPUs (AMD EPYC 9755, Intel Xeon).", "LDA single points in our DFT code, with a search for lower electronic states, 2 runs (180 atoms): 327 to 1,111 s each on 16 vCPUs (AMD EPYC, AMD EPYC 9755).", "HSE06 single points in our DFT code, with a search for lower electronic states, 2 runs (180 atoms): 246 to 430 s each on one H100."]}